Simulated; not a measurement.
{"formula": "RbSrSb", "space_group": "Pnma", "property": "spin–orbit splittings at the band edges", "method": {"name": "r²SCAN with spin–orbit coupling", "program": "dft", "known_error": "In our tests on 11 semiconductors with no atom heavier than tellurium, r²SCAN's split-off energies were typically 5% under the measured ones (in Carrier and Wei, arXiv:cond-mat/0403409), while its gaps are usually too narrow, and its spin splittings have had only one test against measurement (Sakano et al., arXiv:1205.3005)."}, "notes": ["The bands, and so the gap, were made self-consistent with spin–orbit coupling, with no atom moved.", "The crystal has an inversion, which with time reversal keeps every level twofold, so no band's spins are split.", "The remaining notes are on the crystal's structure and ground state.", "The gap in r²SCAN+rVV10 is typically 20 to 30% too narrow, by our tests."], "caution": "The crystal's structure or ground state is in some doubt; see the notes after the results.", "structure": {"cell": {"a": 9.311, "b": 5.525, "c": 9.633}, "sites": [["Rb", "4c", 0.0108, 0.25, 0.173], ["Sr", "4c", 0.1494, 0.25, 0.5815], ["Sb", "4c", 0.292, 0.25, 0.8975]], "relaxed_in": "r²SCAN+rVV10", "starting_structure": "a calculated one from the Open Quantum Materials Database"}, "values": {"r²SCAN_gap_without_the_coupling_eV": 1.91, "r²SCAN_gap_with_the_coupling_eV": 1.82, "valence_top_at": "Γ", "conduction_bottom_at": "Γ", "valence_spin_splitting_meV": 0, "valence_spin_splitting_coefficient_α_eV_Å": 0, "conduction_spin_splitting_meV": 0, "conduction_spin_splitting_coefficient_α_eV_Å": 0}, "ground_state": {"method": "r²SCAN+rVV10", "program": "dft", "energy_above_hull_meV_per_atom": 0, "magnetic_order": "none"}, "notes_on_the_results": {"notes": ["Without the coupling, neither edge is a threefold level that lies clear of the other bands, so no split-off energy is given.", "The remaining notes are on the crystal's structure and ground state.", "Learned potentials relaxed some other structures of this formula and put them higher, and DFT didn't calculate them, so one may still be lower."]}, "run_times": {"this_property": ["r²SCAN single point, 2 runs (12 atoms): 7 s (24 k-points) and 15 s (90 k-points) on 4 vCPUs (AMD EPYC).", "r²SCAN single point with band energies (12 atoms, 24 k-points, bands at 58 k-points): 7 s on 16 vCPUs (AMD EPYC).", "r²SCAN single point with band energies (12 atoms, 24 k-points, bands at 4 k-points): 10 s on 4 vCPUs (AMD EPYC).", "r²SCAN+SOC single point with band energies (12 atoms, 24 k-points, with a search for the band edges over many further k-points): 25 s on 16 vCPUs (Intel Xeon).", "Together these used 11 vCPU-minutes."]}}